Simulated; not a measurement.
{"formula": "CaAgO2", "space_group": "Cmme", "property": "optical response and colour of a metal", "method": {"name": "r²SCAN", "program": "dft", "known_error": "In our tests on 21 metals, its reflectance near 633 nm missed the measured one by 4 percentage points in the median, but by 19 to 28 in copper, TiN and AuAl₂, and in an earlier test by 38 in VN."}, "notes": ["The spectrum is that of independent particles, without local fields or spin–orbit coupling. The free electrons' damping isn't calculated, but taken as 0.1 eV. The transitions between bands are smeared by 0.1 eV, and their lifetimes, which would smooth peaks and dips, are left out.", "A reflectance is a flat surface's at normal incidence, and the colour is that of its mirror reflection in daylight. They and ε are means over polarisations. The film is free-standing and has that mean ε, and the sunlight is AM1.5G. The sphere is far smaller than the wavelength, and a value for a range is a mean over photon energy.", "r²SCAN puts the filled d bands of Ag too high, so any transitions from them begin too low, in a true metal by some tenths of an eV.", "The lowest plasmon is taken as the first energy at which ε₁ rises through zero with an ε₂ under 2, or under 5 if that zero is sharp. The strongest peak of energy loss can lie far higher."], "caution": "The crystal's structure or ground state is in some doubt; see the notes after the results.", "structure": {"cell": {"a": 6.842, "b": 9.106, "c": 3.406}, "sites": [["Ag", "4e", 0.25, 0.25, 0], ["Ca", "4d", 0, 0, 0.5], ["O", "4a", 0.25, 0, 0], ["O", "4g", 0, 0.25, 0.3654]], "relaxed_in": "r²SCAN", "starting_structure": "a calculated one from the Materials Project"}, "values": {"unscreened_plasma_energy_of_free_electrons_eV": 2.91, "least_unscreened_plasma_energy_over_polarisations_eV": 1.22, "polarisation_of_plasmon_and_onset": "along b", "lowest_plasmon_eV": 3.26, "interband_onset_eV": null, "width_of_clear_window_above_plasmon_eV": 0.0, "reflectance_percent": {"450 nm": 31, "550 nm": 38, "633 nm": 49, "650 nm": 51}, "permittivity_at_633_nm": {"ε1": -0.74, "ε2": 6.7}, "interband_ε2": {"0.5 eV": 20, "0.75 eV": 4.8, "1 eV": 2.8, "1.25 eV": 2.0, "1.5 eV": 3.5, "2 eV": 6.1, "3 eV": 1.8, "5 eV": 1.9}, "plasmonic_quality_−ε1/ε2_at_633_nm": 0.11, "colour_CIELAB": {"L*": 69, "a*": 6, "b*": 11, "C*": 13}, "sunlight_absorbed_by_an_opaque_piece_percent": 57, "daylight_through_a_10_nm_film_percent": 62, "width_of_hyperbolic_range_eV": 0.97, "absorption_of_a_small_sphere_in_water_um2_per_um3": {"400 to 700 nm": 42, "700 to 1350 nm": 4.4}, "mean_interband_ε2_from_800_to_2500_nm": 4.5}, "ground_state": {"method": "r²SCAN", "program": "dft", "energy_above_hull_meV_per_atom": 6, "magnetic_order": "none"}, "notes_on_the_results": {"notes": ["The DFT code found the electrons' ground state again for the spectrum, with its own PAW datasets, at the structure that an earlier build had relaxed. The spectrum's ε₁ includes, at each photon energy, the part from the empty bands above those that are summed, and from the atoms' cores where their datasets allow that.", "The free electrons' plasma energy is 2.91 eV (1.6 along a, 4.6 along b and 1.2 along c). The plasmon is given for light polarised along b, where the crystal conducts best. With the transitions between bands, the lowest plasmon lies at 3.26 eV, where that polarisation's ε₁ rises through zero and ε₂, with the free electrons' part, is 1.4. By axis, the lowest plasmons are: none under 8 eV (a zero at 0.57 eV is too damped) along a, 3.26 eV along b and none under 8 eV (a zero at 0.48 eV is too damped) along c.", "Up to 8 eV, the mean ε₂ of the transitions between bands has a local peak of 8.1 at 1.8 eV. For light polarised along b, the ε₂ of the transitions between bands is already over 1 at 0.3 eV, the lowest energy that is looked at, so no onset is given. But it falls under 1 higher up. Counting only energies below 5 eV, it stays there longest from 3.56 eV, and that stretch ends at 3.98 eV. It is over 1 at the plasmon, so no clear window, in which it would stay under 1, opens there.", "At 633 nm, by axis, ε is 1.4 + 12i along a, −4.8 + 2.1i along b and 1.1 + 6.5i along c. Depending on the polarisation, it reflects 42% along a, 74% along b and 32% along c, a contrast of 42 points.", "Between 0.5 and 5 eV, a small sphere of it in water absorbs with its most prominent peak at 2.64 eV, where its cross-section for each volume is 54 μm² per μm³ and ε is −2.3 + 1.9i for the polarisation that absorbs most. The sphere's plasmon needs ε₁ near −3.5 and a small ε₂.", "From 0.68 eV to 1.65 eV the crystal is hyperbolic: ε₁ is negative for one polarisation and positive for another, and in both larger in size than ε₂. The loss matters least at 1.36 eV, where ε is 9.2 + 3.4i along a, −16 + 1.4i along b and 7.4 + 2.6i along c. Its lower end is set by the positive ε₁, and just beyond it ε is 3.5 + 3.6i along c. Its upper end is set by the positive ε₁, and just beyond it ε is 11 + 11i along a.", "The remaining notes are on the crystal's structure and ground state.", "The crystal lies 6 meV per atom above another structure of this formula, one built by analogy with a form of SrAgO₂, in space group C2/m.", "By the formula's charges, there are holes on its Ag or its anions, which r²SCAN may spread too far. So the real crystal may have moments or a gap, as most other salts with such holes do in our calculations."]}, "run_times": {"this_property": ["r²SCAN single point with independent-particle optics (8 atoms, 600 k-points, 45 empty bands, k·p interpolation between 300 of the k-points): 1.7 min on 16 vCPUs (Intel Xeon)."]}}